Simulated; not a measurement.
{"formula": "LaCd", "space_group": "Pm-3m", "property": "magnetic ground state among collinear orders", "method": {"name": "r²SCAN", "program": "dft", "known_error": "On metals with no moment on V to Ni or in an f shell in our tests, it told rightly whether a magnet has a net moment or is an antiferromagnet in 4 of 7, gave moments to 7 of 18 that have no magnetic order, and made weak magnets' moments several times too large. Its competing phases and elements may have used one too. Put on one zero, their energies agreed within 0.13 meV per atom in nine of ten, but about one magnetic run in fifty ended in another state."}, "notes": ["The moments are spins alone, and a site's is that within a sphere whose radius is about 0.4 of its atom's shortest bond.", "The polarisation is averaged over about 0.1 eV."], "caution": "Some of these results are doubtful; see the notes after them.", "structure": {"cell": {"a": 3.93}, "sites": [["La", "1a", 0, 0, 0], ["Cd", "1b", 0.5, 0.5, 0.5]], "relaxed_in": "r²SCAN", "starting_structure": "a measured one from the Crystallography Open Database"}, "values": {"magnetic_order": "ferromagnetic", "kind_of_order_is_decided_in_this_method": true, "net_moment_μB_per_formula_unit": 0.45, "magnetisation_T": 0.086, "site_moments_μB": {"La": 0.21}, "spin_polarisation_at_fermi_level_percent": 33, "list_of_orders": [{"order": "parallel spins", "energy_meV_per_magnetic_atom": 0}, {"order": "no moments", "energy_meV_per_magnetic_atom": 13.3}]}, "ground_state": {"method": "r²SCAN", "program": "dft", "energy_above_hull_meV_per_atom": 0}, "notes_on_the_results": {"notes": ["By their coarse meshes of k-points, the list's energies can be several meV off.", "DFT often gives a metal weak moments that the real one lacks, so this one's may not be real.", "This is the lowest state found from six collinear starts. The list's distances and energies, per La, are from rougher runs with fewer k-points, on the structure relaxed from parallel spins. With the two compared states relaxed and with the full k-points, the best other state lies 13.9 meV per La higher."]}}